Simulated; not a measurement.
{"formula": "TlBr", "space_group": "Pm-3m", "property": "relaxed structure and ground state", "method": {"name": "r²SCANh", "program": "dft", "in_general": "The crystal is relaxed with density functional theory in a plane-wave PAW code, using r²SCANh, a hybrid of r²SCAN with a tenth of exact exchange, with spin. DFT starts from a learned potential's guess (PET-MAD or PET-OMat) where that lies near the starting structure, and from the starting structure too where the guess goes far. A few collinear magnetic orders are tried wherever a moment survives, and the relaxation keeps the starting symmetry unless such an order lowers it. All this is at 0 K, for perfectly ordered crystals, without zero-point energy, spin–orbit coupling, a Hubbard U or long-range dispersion forces. Here r²SCAN relaxes each crystal first and searches its magnetic orders. r²SCANh then relaxes it again on a coarser k-mesh, and its energy is corrected to the usual mesh by the change that r²SCAN shows between the two. That leaves an error of about 2 meV per atom in an insulator, and up to 20 in a metal. Where both functionals give a crystal no moments and a gap of over 0.15 eV, and r²SCAN shows that the coarser mesh displaces its structure, that is corrected in the same way.", "caveats": ["Spin–orbit coupling, which is left out, may narrow this gap. In our tests on 202 insulators with thallium, pooled over methods from PBE and r²SCAN to hybrids and G₀W₀, it took 0.15 eV off the gap in the median, and up to 1.0."]}, "values": {"volume_Å3_per_atom": 31.92, "density_g_per_cm3": 7.39, "formation_energy_eV_per_atom": -0.994, "band_gap_eV": 2.8, "least_direct_gap_eV": 2.8, "magnetic_order": "none"}, "structure": {"cell": {"a": 3.997}, "sites": [["Tl", "1a", 0, 0, 0], ["Br", "1b", 0.5, 0.5, 0.5]], "relaxed_in": "r²SCANh", "starting_structure": "a measured one from the Crystallography Open Database", "before_relaxation": {"space_group": "Pm-3m", "cell": {"a": 3.98}, "sites": [["Tl", "1a", 0, 0, 0], ["Br", "1b", 0.5, 0.5, 0.5]]}}, "measured": ["Measured at an unlisted temperature: a = 3.980 Å (Wyckoff, Crystal Structures, volume 1, 1963; COD 9008825). The relaxed volume is 1.3% larger."], "notes_on_the_results": {"notes": ["Relaxed TlBr: space group Pm-3m, 2 atoms in the primitive cell, 31.92 Å³ per atom, 7.39 g/cm³", "Neighbours: Tl has 8 Br at 3.46 Å [TlBr₈ cube]. Br has 8 Tl at 3.46 Å. The shortest Tl–Tl distance is 4.00 Å.", "Formation energy: −0.994 eV per atom, from hcp Tl (space group P6_3/mmc) and solid Br₂ (space group Cmce).", "Magnetism: no moments.", "r²SCAN had relaxed the crystal to 31.92 Å³ per atom.", "Band gap (r²SCANh): 2.80 eV, direct, at X. Spin–orbit coupling, which is left out, may narrow this gap. In our tests on 202 insulators with thallium, pooled over methods from PBE and r²SCAN to hybrids and G₀W₀, it took 0.15 eV off the gap in the median, and up to 1.0. On this structure r²SCAN's gap is 2.33 eV, and direct."]}, "run_times": {"this_calculation": ["r²SCAN single point, 3 runs (2 atoms): from 1 s (686 k-points) to 2 s (128 k-points, spin-polarised) on 4 vCPUs (Intel Xeon), summing to 4 s.", "r²SCAN relaxation, 2 runs (2 atoms, 4 steps): 4 s (686 k-points) and 5 s (128 k-points) on 4 vCPUs (Intel Xeon).", "r²SCANh relaxation (2 atoms, 5×5×5 k-mesh, 2 steps): 7 s on 16 vCPUs (Intel Xeon).", "r²SCAN single point with band energies, 2 runs (2 atoms, 128 k-points): 1 s (bands at 4 k-points) and 2 s (bands at 45 k-points) on 4 vCPUs (Intel Xeon).", "r²SCANh single point with band energies (2 atoms, 128 k-points, bands at 1 k-point): 5 s on 16 vCPUs (Intel Xeon).", "Together these used 4.3 vCPU-minutes."]}}